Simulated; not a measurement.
{"formula": "ZnAlCrO4", "space_group": "Imma", "property": "effective masses", "method": {"name": "r²SCAN+U without spin–orbit coupling or phonons, as the bare bands' conductivity masses, averaged over each edge's carriers at 300 K", "program": "The DFT code and BoltzTraP2 26.3.1"}, "notes": ["A carrier's mass is the harmonic mean over directions.", "The distance to the next band is the least at one k-point, among the states within 0.1 eV of the edge.", "The moments are held in their order, which a real crystal may have lost at 300 K. Another order, even of nearly the same energy, can halve or double a heavy mass.", "These masses can depend strongly on the U, and with the same U two codes differed by a quarter in one of our tests. Real carriers in such a crystal may hop as small polarons, which are left out.", "The remaining notes are on the crystal's structure and ground state.", "In our tests on oxides, the gap in r²SCAN with a U missed measured ones by 0.5 eV on average, and was about as often too wide as too narrow.", "r²SCAN+U can choose the wrong magnetic order, or give one to a crystal that really has none."], "caution": "Some of these results are doubtful; see the notes after them.", "structure": {"cell": {"a": 5.763, "b": 5.816, "c": 8.246}, "sites": [["Zn", "4e", 0, 0.25, 0.6264], ["Al", "4c", 0.25, 0.25, 0.25], ["Cr", "4a", 0, 0, 0], ["O", "8h", 0, 0.0308, 0.241], ["O", "8i", 0.2325, 0.25, 0.0198]], "relaxed_in": "r²SCAN+U (U = 1 eV on Cr)", "starting_structure": "a calculated one, made by putting other elements into a structure from the Materials Project or the Crystallography Open Database and relaxing it with the learned potential PET-OMat"}, "values": {"electron_mass_mₑ": 1.5, "electron_masses_by_direction_mₑ": {"along b": 1.1, "along a": 1.6, "along c": 1.8}, "electron_density_of_states_mass_mₑ": 1.6, "effective_density_of_conduction_states_at_300_K_per_cm3": 5.1e+19, "distance_to_the_next_conduction_band_of_its_spin_eV": 0.0, "hole_mass_mₑ": 3.1, "hole_masses_by_direction_mₑ": {"along b": 1.9, "along a": 2.4, "along c": 45}, "hole_density_of_states_mass_mₑ": 6.1, "effective_density_of_valence_states_at_300_K_per_cm3": 3.8e+20, "distance_to_the_next_valence_band_of_its_spin_eV": 0.0}, "ground_state": {"method": "r²SCAN+U", "program": "dft", "energy_above_hull_meV_per_atom": 2, "magnetic_order": "antiferromagnetic"}, "notes_on_the_results": {"notes": ["Two bands of one spin meet at the valence top.", "The magnetic cell is twice as large as the crystal's primitive cell. That folds the bands, so the next band can be the same one, brought from another wavevector."], "on_the_method": {"known_error": "We have no test on magnets or on bands as narrow as its holes', whose masses depend strongly on the functional and the U, and whose real carriers often hop as small polarons."}}, "run_times": {"this_property": ["r²SCAN+U single point with band energies, 5 runs (28 atoms, 150 k-points, spin-polarised): from 28 s (bands at 45 k-points) to 99 s (bands at 320 k-points) on 16 vCPUs (AMD EPYC), summing to 5.7 min.", "BoltzTraP2, band interpolation and Boltzmann transport (28 atoms, 20 bands, 439 irreducible k-points): 7 s on 4 vCPUs (Intel Xeon).", "Together these used 92 vCPU-minutes."]}}